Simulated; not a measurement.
{"formula": "Sc3Fe7Ga2", "space_group": "R-3m", "property": "relaxed structure and formation energy", "method": {"name": "r²SCAN", "program": "dft", "known_error": "On magnetic metals in our tests, it missed measured formation enthalpies by 0.08 eV per atom and volumes by 2% on average. Its competing phases and elements may have used any of our builds. Put on one zero, their energies agreed within 0.13 meV per atom in nine of ten, but about one magnetic run in fifty ended in another state."}, "notes": ["The hull is built from a list of measured and predicted phases of these elements, in the same method. Most of those were relaxed by a learned potential and then loosely by DFT, which in a few left the potential's cell as it was.", "In our tests the cohesive energies of 22 transition metals missed by 0.4 eV per atom on average, and a compound carries its elements' errors in proportion.", "The states at the Fermi level are averaged over about 0.1 eV.", "A label such as Sc1 counts that element's sites, in the structure's order.", "The formation energy is relative to hcp Sc (ferromagnetic in r²SCAN, unlike the real metal; the moments lower that metal by about 40 meV per Sc atom), ferromagnetic bcc Fe and α-Ga.", "Our list of phases has no other structure of this formula, so none was compared.", "r²SCAN puts the magnetic metals Cr, Fe and Co too low in energy beside many of their compounds, so one that has been made can seem unstable, most of all where that element is among its competing phases. In our tests, the formation energies of CoSb, Co₂P, Zr₂Co, HfCo₂, FeGe, FeSi and Cr₃Si lay about 0.1 to 0.2 eV per atom above measured ones, but those of Pt's alloys with Cr or Fe (CrPt₃, FePt, FePt₃ and Fe₃Pt) lay about as far below.", "r²SCAN can give a metal moments that are too large, or that the real one lacks, and can choose the wrong order."], "values": {"formation_energy_eV_per_atom": -0.224, "energy_above_hull_meV_per_atom": 46, "cohesive_energy_eV_per_atom": 4.43, "band_gap_eV": 0.0, "states_at_fermi_level_per_eV_per_atom": 0.57, "unenhanced_sommerfeld_coefficient_mJ_per_K2_per_mol_of_atoms": 1.33, "density_g_per_cm3": 6.28, "volume_Å3_per_atom": 14.65, "magnetic_order": "ferrimagnetic", "kind_of_order_is_decided_in_this_method": true, "net_moment_μB_per_formula_unit": 13.04, "dimensions_of_bonding": 3, "is_polar": false, "nearest_neighbours_Å": {"Fe–Fe": 2.45, "Fe–Ga": 2.48, "Sc–Fe": 2.87, "Sc–Ga": 2.91}, "neighbours": {"Sc1": "6 Ga at 2.91 Å, 12 Fe at 3.23 Å and 2 Sc at 3.40 Å", "Sc2": "12 Fe (6 at 2.87, 3 at 2.95 and 3 at 2.97 Å) and 4 Sc (3 at 3.15 and 1 at 3.40 Å)", "Fe1": "6 Fe at 2.45 Å and 6 Sc at 2.97 Å [icosahedron]", "Fe2": "5 Fe (1 at 2.45 and 4 at 2.52 Å), 2 Ga at 2.48 and 2.51 Å and 5 Sc (2 at 2.87, 1 at 2.95 and 2 at 3.23 Å) [icosahedron]", "Ga": "6 Fe (3 at 2.48 and 3 at 2.51 Å), 3 Sc at 2.91 Å and 3 Ga at 2.91 Å"}, "lowest_mixture_of_other_formulas": [{"formula": "Sc6Fe23", "space_group": "Fm-3m", "share_of_atoms": 0.403, "formation_energy_eV_per_atom": -0.105, "structure_is_by_analogy": true}, {"formula": "ScGa", "space_group": "Cmcm", "share_of_atoms": 0.333, "formation_energy_eV_per_atom": -0.683, "structure_is_from": "the Materials Project"}, {"formula": "Fe", "share_of_atoms": 0.264}], "energy_above_that_mixture_meV_per_atom": 46}, "structure": {"cell": {"a": 5.04, "c": 23.978}, "sites": [["Sc", "3a", 0, 0, 0], ["Sc", "6c", 0, 0, 0.1416], ["Fe", "3b", 0, 0, 0.5], ["Fe", "18h", 0.1665, 0.8335, 0.2488], ["Ga", "6c", 0, 0, 0.3328]], "relaxed_in": "r²SCAN", "before_relaxation": {"source": "a guess, made by putting other elements into a known structure and scaling its cell", "space_group": "R-3m", "cell": {"a": 5.197, "c": 22.07}, "sites": [["Sc", "3a", 0, 0, 0], ["Sc", "6c", 0, 0, 0.143], ["Fe", "3b", 0, 0, 0.5], ["Fe", "18h", 0.1665, 0.8335, 0.2621], ["Ga", "6c", 0, 0, 0.3331]]}}, "notes_on_the_results": {"notes": ["DFT reaches this structure both by itself and after a learned potential has taken the relaxation's first steps. No distortion of lower symmetry was looked for, except any that an order of spins or orbitals brings, so the crystal may be unstable against one."]}, "run_times": {"relaxation_and_ground_state": ["The learned potential PET-OMat, first guess at the structure, which DFT may not use (12 atoms): 8 s on 4 vCPUs (Intel Xeon).", "r²SCAN single point, 5 runs (12 atoms, spin-polarised): from 20 s (49 k-points) to 62 s (320 k-points, light settings) on 4 vCPUs (AMD EPYC), summing to 3.5 min.", "r²SCAN relaxation, 8 runs (spin-polarised): from 7 s (12 atoms, 108 k-points, 2 steps) to 2.7 min (48 atoms, 60 k-points, 6 steps) on 16 vCPUs (AMD EPYC), summing to 6.0 min.", "r²SCAN single point, 5 runs (12 atoms, light settings): from 13 s (256 k-points) to 24 s (320 k-points, spin-polarised) on 4 vCPUs (AMD EPYC), summing to 95 s.", "r²SCAN single point, 14 runs (spin-polarised): from 12 s (12 atoms, 500 k-points) to 46 s (12 atoms, 256 k-points, light settings) on 16 vCPUs, summing to 6.2 min.", "r²SCAN single point with band energies (12 atoms, 784 k-points, bands at 150 k-points, spin-polarised): 33 s on 16 vCPUs (AMD EPYC).", "Together these used 3.7 vCPU-hours."]}}